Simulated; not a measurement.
{"formula": "Sc2AsSe", "space_group": "P4/mmm", "property": "orbital make-up of the electronic states", "method": {"name": "r²SCAN, with Löwdin's projections of the states", "program": "our DFT code", "known_error": "In our tests on 61 crystals, our DFT code and VASP agreed within 0.05 eV on a centre and 1 point on a share nine times in ten, but another choice of orbitals often changes a share by 10 to 60% of itself, and typically moves a centre by 0.1 eV, or by 0.3 for an early metal's d and 0.7 for a metal's p."}, "notes": ["Our DFT code projects the states on free atoms' orbitals, made orthogonal by Löwdin's method, and our own script averages over energy, so counts and shares are approximate.", "A shell's centre is the mean energy of the middle 80% of its filled states, over all its element's atoms, and its marks are the means around their 10% and 90% points. Its count includes its share of the bonds, so a formally empty shell has one too.", "Energies are from the Fermi level, and states are counted down to −17 eV. A shell may have gaps between its marks, so its centre is a mean and needn't be a level. Weight in a distant band can pull a mark far out, and the centre too.", "Densities of states are of both spins, and are converged to about 5%, except beside narrow peaks and in dips. Those at the Fermi level are averaged over about 0.1 eV, so beside a steep edge they take in its tail.", "The rest of the states lies in shells that aren't named, such as most elements' outer s, or in no orbital, as between the atoms. Most metals' empty p shells aren't projected on, so their neighbours' counts and shares take in part of that weight.", "The d shell of Sc is wide enough to take in part of the neighbours' states, so its weight in the filled states and at the Fermi level can be too high.", "These states are calculated without spin–orbit coupling, which would split Se 4p."], "values": {"filled_shells": {"Sc 3d": {"electrons_per_atom": 1.9, "centre_eV": -3.35, "lower_mark_eV": null, "upper_mark_eV": -0.4}, "As 4s": {"electrons_per_atom": 1.6, "centre_eV": -11.57, "lower_mark_eV": -12.0, "upper_mark_eV": -10.6}, "As 4p": {"electrons_per_atom": 4.1, "centre_eV": -3.38, "lower_mark_eV": -5.4, "upper_mark_eV": -2.2}, "Se 4p": {"electrons_per_atom": 4.7, "centre_eV": -5.18, "lower_mark_eV": -6.2, "upper_mark_eV": -3.6}}, "states_at_the_fermi_level_per_eV_per_atom": 0.38, "mean_states_per_eV_per_atom_in_ranges_from_the_fermi_level": {"−1.5 to 0 eV": 0.17, "−0.3 to 0 eV": 0.32, "0 to 0.3 eV": 0.48, "0 to 1.5 eV": 0.99}, "shares_at_the_fermi_level_percent": {"Sc 3d": 86, "As 4p": 5, "Se 4p": 3, "the rest": 6}, "states_at_the_fermi_level_per_eV_per_atom_of_its_element": {"Sc 3d": 0.65, "As 4s": 0.003, "As 4p": 0.075, "Se 4p": 0.053}}, "structure": {"cell": {"a": 3.863, "c": 5.461}, "sites": [["Sc", "1a", 0, 0, 0], ["Sc", "1d", 0.5, 0.5, 0.5], ["As", "1b", 0, 0, 0.5], ["Se", "1c", 0.5, 0.5, 0]], "relaxed_in": "r²SCAN", "starting_structure": "a calculated one from the Alexandria database"}, "ground_state": {"method": "r²SCAN", "program": "our DFT code", "energy_above_hull_meV_per_atom": 18, "magnetic_order": "none"}, "notes_on_the_results": {"notes": ["Part of Sc 3d lies far down, among the s bands, which pull its lower mark down to −8.5 eV, so that isn't given as a value.", "Within 1.5 eV of the Fermi level the density of states, per eV and atom and averaged over about 0.1 eV, is highest (1.95) at the upper end of that range. Within 1.5 eV of the Fermi level it is lowest (0.047) at −1.35 eV.", "The remaining notes are on the crystal's structure and ground state.", "The crystal lies 18 meV per atom above another structure of this formula, one from Alexandria in space group P6_3/mmc."]}, "run_times": {"this_property": ["Our DFT code, r²SCAN single point with density of states (4 atoms, 567 k-points, 3,468-point k-mesh for the density of states): 11 s on 4 vCPUs (AMD EPYC)."]}}